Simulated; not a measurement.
{"material": "amorphous SiO₂/largely crystalline HfO₂ with an oxide layer of 50% Mg and 50% Rb", "family": "dipole layers between amorphous silica and largely crystalline hafnia", "design": {"dopant": "Rb", "codopant": "Mg", "share": 50}, "added_cations_1e14_per_cm2": {"Mg": 3.63, "Rb": 3.63}, "method": "Learned potentials made this structure. NEP89 quenched the two films, and PET-MAD relaxed them, and then, with every mass set to 25 u, melted the middle of the stack at 5000 K, held it at 3200 K for 4.5 ps, cooled it to 1400 K in 9 ps and then to 100 K, and relaxed it. r²SCAN at 500 eV (PAW, Γ point, dipole correction) then relaxed it for up to 12 steps, towards 0.12 eV/Å. Atoms tagged 0 stayed where the potentials put them, and those tagged 2 moved as one body. The undoped stacks' and crystalline oxides' values were calculated beforehand in the DFT code, with the same PAW files. A threshold shift is the vacuum step of a blank, which is the same stack with a layer of HfO₂, less this stack's.", "check_against_measurements": "This method missed its check: for six elements, differences between mean shifts were 0.32 V off, where 0.25 was allowed and predicting no change gives 0.44. That supports a large change's direction, and not its size. The other quantities are unchecked. No measured shift was compared for Rb.", "limits": "There is no silicon channel, gate metal or fixed charge, and the layer was put at the interface by hand. The potentials have no explicit long-range electrostatics. PET-MAD's energies favour large dipoles more than r²SCAN's do, so it probably exaggerates differences between layers. The slab's free faces can set its gap. The melt's height is fixed by an assumed volume for each oxide, which the added thickness mostly repeats.", "note": "This is one small glass. Its step scatters from glass to glass by 0.6 to 1.2 V, depending on the layer, so only the mean of many is a prediction. A state's shares are as the DFT code divides it among the atoms, and another division would give other shares.", "zero_of_the_shifts": "The blank only adds HfO₂ to HfO₂, which should shift nothing, yet its vacuum step lies 0.26 ± 0.05 V from that of the stack with no layer, for an unknown cause. So the zero of these shifts is unsure by about that much, and those from the blank were mostly more negative than the measured ones.", "threshold_shift_of_all_cells_V": {"mean": -1.329, "standard_error": 0.092, "cells": 126, "mean_from_the_stack_with_no_layer": -1.071}, "r2SCAN": {"vacuum_step_hafnia_less_silica_eV": 0.223, "slab_gap_eV": 3.629, "highest_filled_state_shares": {"O": 0.94, "Si": 0.0, "Hf": 0.05, "Rb": 0.0, "Mg": 0.0}, "lowest_empty_state_shares": {"O": 0.66, "Si": 0.23, "Hf": 0.01, "Rb": 0.03, "Mg": 0.08}, "threshold_shift_V": -1.9, "largest_force_left_eV_per_angstrom": 0.079, "dopants": {"Mg": {"effective_coordination_number": 3.57, "oxygen_bond_angstrom": 1.984, "share_of_its_oxygens_on_Si": 0.73, "share_of_its_oxygens_on_Hf": 0.36}, "Rb": {"effective_coordination_number": 6.43, "oxygen_bond_angstrom": 2.964, "share_of_its_oxygens_on_Si": 0.72, "share_of_its_oxygens_on_Hf": 0.4}}, "Si_O_Si_bridges": 42, "oxygens_on_one_Si": 12, "O_O_bonds": 0}, "structure_from_the_learned_potentials": {"cell_angstrom": [10.5, 10.5, 29.0], "elements": "O O O O Si O O Si Si Si O O Si O O O O Si Si O O O O O Si Si O Si O O O O O Si Si Si O Si Si Si Si O O O O O O Si O O O O O O O O O O Si Si Si O O Si O O Si O O O Si O O O Hf O O Hf O O O Hf O O Hf O Hf Hf O O O O Hf Hf Hf O O O Hf Hf O O O O O O O Hf Hf Hf Hf O O Hf Hf O O O O Hf O O Hf Hf O Hf O Hf O O O Hf O O O O O O Hf O O O O O O O O Rb O Rb Rb O Rb Mg Mg Mg O Mg", "tags": "01001011111001110110111010011010100000000111001001101010000100000110111021211212122221222112111221122222221111111222111112112112121212122222121111111111111111", "positions_angstrom": [[6.782, 2.084, 7.639], [9.032, 8.647, 10.849], [2.41, 1.189, 8.436], [6.141, 0.869, 5.4], [4.607, 6.632, 14.109], [6.708, 7.78, 6.668], [4.568, 6.063, 10.187], [0.977, 3.566, 12.062], [9.724, 4.721, 9.761], [9.228, 8.853, 12.515], [2.539, 3.199, 14.873], [4.824, 8.987, 5.52], [7.979, 6.825, 7.086], [1.017, 4.586, 13.324], [9.832, 7.618, 13.252], [9.262, 6.114, 10.497], [10.348, 5.186, 8.321], [2.447, 0.419, 9.835], [8.395, 7.395, 10.03], [9.706, 1.882, 8.042], [2.473, 3.015, 11.853], [7.838, 9.513, 13.02], [8.602, 3.635, 9.742], [5.014, 4.557, 7.836], [3.848, 2.502, 11.217], [10.426, 5.354, 6.706], [1.465, 5.712, 6.254], [2.288, 4.74, 14.431], [2.22, 9.343, 9.464], [2.702, 5.34, 8.532], [0.518, 4.296, 10.709], [10.083, 3.88, 6.149], [10.464, 2.319, 12.434], [9.359, 0.531, 8.876], [7.016, 2.098, 6.026], [4.957, 0.007, 6.128], [5.346, 5.989, 5.578], [6.513, 0.741, 8.496], [1.21, 9.049, 8.16], [5.143, 7.518, 6.188], [9.977, 2.309, 6.495], [6.84, 7.282, 10.482], [1.163, 0.9, 10.643], [3.446, 5.541, 13.608], [9.336, 6.486, 6.21], [7.905, 10.429, 8.515], [3.693, 0.946, 10.705], [2.366, 6.455, 7.405], [0.948, 1.643, 6.16], [5.042, 2.605, 12.269], [6.366, 1.245, 10.045], [7.331, 5.355, 7.275], [4.019, 8.052, 14.536], [8.602, 1.874, 5.686], [4.22, 3.466, 9.948], [1.222, 7.476, 7.95], [6.362, 3.542, 5.626], [3.753, 7.246, 7.051], [2.174, 0.802, 6.84], [5.872, 6.176, 11.227], [5.979, 4.816, 6.556], [10.334, 9.829, 8.435], [5.356, 10.391, 7.725], [4.13, 4.898, 9.153], [1.809, 9.721, 6.812], [5.47, 6.783, 12.684], [5.498, 1.98, 13.728], [3.577, 0.885, 6.02], [9.167, 0.861, 10.521], [6.568, 4.773, 11.355], [10.408, 0.918, 11.611], [8.545, 7.534, 8.406], [7.615, 5.548, 21.774], [1.906, 5.619, 15.689], [2.363, 6.667, 22.071], [2.329, 6.793, 19.991], [4.032, 6.594, 17.858], [9.365, 1.415, 22.072], [0.358, 9.705, 18.345], [7.613, 8.074, 21.582], [9.357, 1.611, 19.898], [4.113, 4.083, 23.171], [4.105, 2.827, 21.588], [5.863, 8.04, 23.534], [2.363, 1.418, 22.072], [9.231, 4.162, 19.55], [5.865, 6.666, 22.066], [4.112, 9.332, 23.169], [2.366, 5.233, 23.6], [0.59, 1.686, 17.886], [7.085, 6.654, 17.713], [0.61, 8.073, 21.585], [7.455, 7.823, 19.276], [2.153, 0.389, 18.242], [4.129, 2.999, 19.352], [5.866, 5.231, 23.594], [0.611, 2.824, 21.59], [0.568, 4.214, 17.688], [6.139, 0.354, 18.157], [5.864, 1.416, 22.071], [9.364, 2.788, 23.542], [2.361, 8.04, 23.54], [5.863, 10.48, 23.597], [2.364, 10.482, 23.598], [4.113, 0.301, 21.778], [7.613, 2.824, 21.586], [4.25, 1.465, 17.97], [2.092, 5.391, 17.727], [7.66, 3.037, 19.518], [0.482, 3.152, 19.377], [4.093, 7.825, 19.5], [2.817, 0.326, 16.312], [5.831, 6.803, 20.028], [0.613, 9.329, 23.169], [7.614, 9.328, 23.167], [9.364, 10.478, 23.599], [5.502, 2.974, 15.013], [2.657, 9.222, 19.197], [5.884, 1.644, 19.942], [9.337, 0.509, 17.913], [9.339, 7.277, 19.842], [7.614, 0.299, 21.78], [5.54, 5.494, 17.28], [3.862, 2.212, 15.969], [9.363, 8.037, 23.537], [0.722, 8.01, 19.396], [2.432, 4.125, 19.447], [7.615, 4.082, 23.167], [5.979, 10.415, 16.209], [9.362, 5.231, 23.596], [9.102, 0.265, 15.997], [0.614, 4.08, 23.173], [3.885, 3.933, 17.245], [5.862, 2.791, 23.539], [6.952, 1.362, 13.404], [0.614, 0.297, 21.779], [0.616, 5.546, 21.78], [2.362, 2.791, 23.544], [9.365, 6.665, 22.067], [4.105, 8.076, 21.584], [2.421, 1.602, 19.872], [4.112, 5.55, 21.779], [7.64, 1.811, 17.885], [5.941, 4.086, 18.86], [7.921, 9.693, 18.575], [10.331, 10.14, 12.561], [5.501, 5.928, 15.291], [0.893, 8.431, 15.432], [4.342, 0.943, 14.213], [1.635, 7.031, 11.549], [10.234, 2.819, 15.458], [5.515, 9.146, 18.972], [8.046, 5.592, 13.775], [7.547, 0.026, 14.861], [6.824, 3.26, 10.233], [7.245, 0.387, 11.689], [0.972, 7.022, 17.772], [4.291, 9.785, 15.296]]}, "structure_after_r2SCAN": {"cell_angstrom": [10.5, 10.5, 29.0], "elements": "O O O O Si O O Si Si Si O O Si O O O O Si Si O O O O O Si Si O Si O O O O O Si Si Si O Si Si Si Si O O O O O O Si O O O O O O O O O O Si Si Si O O Si O O Si O O O Si O O O Hf O O Hf O O O Hf O O Hf O Hf Hf O O O O Hf Hf Hf O O O Hf Hf O O O O O O O Hf Hf Hf Hf O O Hf Hf O O O O Hf O O Hf Hf O Hf O Hf O O O Hf O O O O O O Hf O O O O O O O O Rb O Rb Rb O Rb Mg Mg Mg O Mg", "tags": "01001011111001110110111010011010100000000111001001101010000100000110111021211212122221222112111221122222221111111222111112112112121212122222121111111111111111", "positions_angstrom": [[6.782, 2.084, 7.639], [9.092, 8.628, 10.785], [2.41, 1.189, 8.436], [6.141, 0.869, 5.4], [4.421, 6.613, 13.904], [6.708, 7.78, 6.668], [4.62, 6.051, 10.154], [0.935, 3.529, 11.954], [9.667, 4.672, 9.72], [9.187, 8.805, 12.457], [2.408, 3.183, 14.577], [4.824, 8.987, 5.52], [7.979, 6.825, 7.086], [0.894, 4.633, 13.134], [9.799, 7.564, 13.165], [9.265, 6.074, 10.47], [10.348, 5.186, 8.321], [2.451, 0.391, 9.828], [8.417, 7.367, 10.019], [9.706, 1.882, 8.042], [2.438, 2.98, 11.788], [7.727, 9.364, 12.874], [8.501, 3.629, 9.703], [5.014, 4.557, 7.836], [3.819, 2.5, 11.152], [10.426, 5.354, 6.706], [1.465, 5.712, 6.254], [2.191, 4.741, 14.198], [2.257, 9.32, 9.43], [2.702, 5.34, 8.532], [0.486, 4.168, 10.563], [10.083, 3.88, 6.149], [10.442, 2.291, 12.375], [9.359, 0.531, 8.876], [7.016, 2.098, 6.026], [4.957, 0.007, 6.128], [5.346, 5.989, 5.578], [6.513, 0.741, 8.496], [1.21, 9.049, 8.16], [5.143, 7.518, 6.188], [9.977, 2.309, 6.495], [6.862, 7.302, 10.453], [1.156, 0.774, 10.669], [3.337, 5.497, 13.302], [9.336, 6.486, 6.21], [7.905, 10.429, 8.515], [3.694, 0.93, 10.684], [2.366, 6.455, 7.405], [0.948, 1.643, 6.16], [5.096, 2.692, 12.103], [6.341, 1.217, 10.038], [7.331, 5.355, 7.275], [3.739, 8.009, 14.268], [8.602, 1.874, 5.686], [4.151, 3.449, 9.879], [1.222, 7.476, 7.95], [6.362, 3.542, 5.626], [3.753, 7.246, 7.051], [2.174, 0.802, 6.84], [5.899, 6.206, 11.215], [5.979, 4.816, 6.556], [10.334, 9.829, 8.435], [5.356, 10.391, 7.725], [4.13, 4.898, 9.153], [1.809, 9.721, 6.812], [5.398, 6.889, 12.592], [5.492, 1.957, 13.536], [3.577, 0.885, 6.02], [9.158, 0.849, 10.502], [6.62, 4.833, 11.451], [10.381, 0.872, 11.606], [8.545, 7.534, 8.406], [7.406, 5.365, 21.345], [1.897, 5.636, 15.454], [2.154, 6.484, 21.642], [2.117, 6.635, 19.526], [3.832, 6.522, 17.48], [9.156, 1.233, 21.643], [0.175, 9.589, 17.957], [7.404, 7.891, 21.153], [9.152, 1.447, 19.484], [3.904, 3.9, 22.742], [3.896, 2.644, 21.159], [5.654, 7.857, 23.105], [2.154, 1.235, 21.643], [9.045, 4.002, 19.128], [5.656, 6.483, 21.637], [3.903, 9.15, 22.74], [2.157, 5.05, 23.172], [0.401, 1.567, 17.478], [6.982, 6.524, 17.281], [0.401, 7.891, 21.156], [7.268, 7.688, 18.872], [1.959, 0.275, 17.816], [3.935, 2.851, 18.985], [5.657, 5.049, 23.165], [0.402, 2.641, 21.16], [0.444, 4.106, 17.318], [5.96, 0.217, 17.786], [5.655, 1.233, 21.642], [9.155, 2.606, 23.113], [2.152, 7.857, 23.111], [5.654, 10.297, 23.168], [2.155, 10.299, 23.169], [3.904, 0.118, 21.349], [7.404, 2.641, 21.157], [4.062, 1.321, 17.59], [1.916, 5.337, 17.499], [7.478, 2.882, 19.114], [0.306, 3.008, 18.977], [3.901, 7.732, 19.101], [2.625, 0.29, 15.878], [5.626, 6.62, 19.564], [0.404, 9.146, 22.74], [7.405, 9.145, 22.738], [9.155, 10.296, 23.17], [5.45, 2.884, 14.86], [2.47, 9.079, 18.71], [5.697, 1.473, 19.527], [9.158, 0.377, 17.538], [9.132, 7.138, 19.438], [7.405, 0.116, 21.351], [5.362, 5.403, 17.053], [3.698, 2.158, 15.657], [9.154, 7.854, 23.108], [0.499, 7.891, 18.991], [2.242, 3.977, 19.14], [7.406, 3.899, 22.738], [5.8, 10.26, 15.839], [9.154, 5.048, 23.167], [9.004, 0.147, 15.626], [0.405, 3.898, 22.744], [3.706, 3.818, 16.969], [5.654, 2.608, 23.11], [6.926, 1.31, 13.199], [0.405, 0.114, 21.35], [0.407, 5.363, 21.351], [2.153, 2.608, 23.115], [9.157, 6.482, 21.638], [3.896, 7.893, 21.155], [2.224, 1.439, 19.454], [3.904, 5.367, 21.35], [7.447, 1.67, 17.466], [5.76, 3.941, 18.543], [7.74, 9.546, 18.151], [10.218, 10.132, 12.588], [5.269, 5.881, 15.08], [0.855, 8.407, 15.203], [4.263, 0.943, 13.853], [1.568, 7.035, 11.471], [9.968, 2.788, 15.171], [5.359, 9.01, 18.615], [7.948, 5.854, 14.144], [7.407, -0.105, 14.624], [6.812, 3.214, 10.484], [7.208, 0.246, 11.558], [0.651, 6.872, 17.397], [4.108, 9.763, 14.912]]}, "run_times": ["melt and quench of 2 cells with the learned potential PET-MAD, 64 runs (158 atoms): 4,064 to 5,571 s each on 4 vCPUs (AMD EPYC).", "r²SCAN relaxation, 126 runs (158 atoms): 115 to 1,168 s each on 16 vCPUs (AMD EPYC, Intel Xeon).", "HSE06 single point, 4 runs (158 atoms): 514 to 966 s each on 16 vCPUs (AMD EPYC, Intel Xeon)."]}